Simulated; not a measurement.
{"title": "CH₃Cl breaking its C–Cl bond, on bare tetragonal SrTiO₃(001), SrO-ended", "sort": "an etchant's dissociation", "process": "chemical etching, by neutral molecules or atoms in a vacuum, with no ions, light or solvent", "equation": "the surface + CH₃Cl(g) → CH₃ (on 1 O and 1 Sr) + Cl (on 2 Sr)", "notation": "A star marks an atom that is bound to the rest of the solid, a dot a dangling bond, and (g) one molecule or atom in the gas.", "surface": "bare tetragonal SrTiO₃(001), SrO-ended.", "molecules": ["CH₃Cl, chloromethane"], "series": [{"series": "A molecule breaks one of its bonds on a bare surface (the surface: bare tetragonal SrTiO₃(001), SrO-ended)", "what_changes": "the etchant", "here": "CH₃Cl"}, {"series": "A molecule breaks one of its bonds on a bare surface (the etchant: CH₃Cl)", "what_changes": "the surface and its site", "here": "bare tetragonal SrTiO₃(001), SrO-ended"}], "method": {"slab": "The slab was cut from the bulk crystal, with 5 planes, of which the lowest 2 are held. Its back is bare and relaxed. For this record DFT relaxed all but the 40 held atoms of the slab's 96 (Sr₂₄Ti₁₆O₅₆), in a periodic cell of 11.00 by 11.00 Å at 90° (1.21 nm²) that is 25 Å high.", "dft": "Plane-wave PAW DFT, with a cutoff of 540 eV (around which the plane waves fade out), a 2×2 mesh of k-points shifted from Γ by 0.5 and 0.5 of a step, Gaussian smearing of 0.01 eV and a dipole correction. Each gas is one molecule in a box, at the same cutoff. Structures were converged on r²SCAN+rVV10's own forces, to 0.03 eV/Å unless a doubt says otherwise, by our optimiser, in which a learned potential only chooses the next point. Each energy is then a single point with a search for lower electronic states, magnetic ones included. The values in HSE06-D3(BJ), rev-vdW-DF2, RPBE and ωB97M-V are such single points on r²SCAN+rVV10's structures, and not those methods' own minima or saddles. RPBE has no dispersion term, so can put a state that dispersion binds, as it does a large adsorbed molecule, far too high.", "search": "Paths were searched with the potential PET-MAD (PET-MAD-S 1.6, learned from r²SCAN without spin), with D3(BJ) added. From 1 choice of reacting atoms it relaxed 97 poses with the bonds half made, tried to climb from 3 of them to saddles, and drove the bonds from 10 other starts, and found 7 paths, repeats included. 5 of the lowest paths were then tried in DFT. The record gives one that runs downhill from the gas if there is one, and otherwise the lowest, preferring those without side reactions. Each saddle has a negative curvature in DFT, and was followed down on both sides. A lower path, or another reaction altogether, may exist. Any barrier between the gas and the path's start wasn't searched for in DFT. Beside those counts, a second search from 23 new starts, with another learned potential, offered DFT two further paths. The path that is given came from it. The lowest product was sought from poses of the whole gas, and then by 633 relaxations in another learned potential, with the fragments set down at random sites or as in like cases' products. DFT relaxed 6 of the forms that those searches gave. The times that are listed leave out those searches' runs on the potentials.", "zero_point_terms": "They are harmonic, from the vibrations of 11 atoms at and around the reacting bonds, with all the others held.", "warnings": "The optimiser's points go through the program's interface for dynamics, which can warn of a trajectory's energy whenever the search jumps to an unrelated structure. A real change of electronic state at a given structure shows against its single point, and is then listed as a doubt."}, "known_errors": ["This sort of step hasn't been checked against measurements. Where 17 saddles from the same search were set against experiments, mostly for small molecules on silicon and metals, r²SCAN+rVV10's energy from the gas was off by 0.38 eV on average (70% of their mean size), and too low in 16.", "In a random 44 steps with a whole barrier, a harder search from another seed moved that by a mean 0.04 eV (3%), and lowered no highest saddle by over 0.05 eV, but in two it found only a barrier 0.3 or 0.5 eV (5 or 48%) higher. Of eight with a partial or stray path, it lowered one by 1.05 eV (75% of those barriers' mean). Of 11 with no barrier, it gave a saddle in one. ", "Energies are electronic ones, extrapolated to no smearing, with no zero-point, thermal or entropy terms and no spin–orbit coupling. They hold for this slab and coverage, and the slab's size wasn't varied for this case.", "The usual search tries only some starts, at nearby pairs of sites, so for a dissociation it can miss a much easier route, such as an attack from another side or by a farther atom."], "doubts": ["This slab is the plain cut of the crystal's low-temperature form, and leaves out any reconstruction of the real face."], "reacting_bonds": {"mechanism_searched": "One C–Cl bond parts. The halves were drawn towards open atoms of the surface, but are free to end anywhere, or to part further.", "site_and_mechanism": "with Cl drawn to Sr and C to O", "bonds_to_break": ["Cl101–C97"], "pairs_that_the_search_drew_together": ["Sr81–Cl101", "O89–C97"]}, "outcome": "One saddle was found on the path.", "values": [{"quantity": "barrier", "definition": "The energy of the saddle less that of the path's start.", "eV": {"r²SCAN+rVV10": 1.05, "HSE06-D3(BJ)": 1.21, "rev-vdW-DF2": 1.03, "RPBE": 1.12, "ωB97M-V": 1.35}, "agreement": "The slab's 4 methods with dispersion span 0.32 eV, or 30% of r²SCAN+rVV10's value.", "zero_point_term_to_add_eV": {"r²SCAN+rVV10": -0.01}}, {"quantity": "saddle's energy from the gas", "definition": "The energy of the saddle less that of the reactants apart. It's negative where the saddle lies below the gas's level.", "eV": {"r²SCAN+rVV10": 0.58, "HSE06-D3(BJ)": 0.66, "rev-vdW-DF2": 0.63, "RPBE": 1.14, "ωB97M-V": 0.89}, "agreement": "The slab's 4 methods with dispersion agree on the sign, and span 0.31 eV, or 53% of r²SCAN+rVV10's value. RPBE, without dispersion, has the same sign as r²SCAN+rVV10.", "zero_point_term_to_add_eV": {"r²SCAN+rVV10": 0.02}}, {"quantity": "reverse barrier", "definition": "The energy of the saddle less that of the path's end.", "eV": {"r²SCAN+rVV10": 2.49, "HSE06-D3(BJ)": 2.72, "rev-vdW-DF2": 2.35, "RPBE": 2.55, "ωB97M-V": 2.83}, "agreement": "The slab's 4 methods with dispersion span 0.48 eV, or 19% of r²SCAN+rVV10's value.", "zero_point_term_to_add_eV": {"r²SCAN+rVV10": -0.01}}, {"quantity": "adsorption energy", "definition": "The energy of the path's start less that of the reactants apart. It's negative where the gas binds, before it reacts. Only places near the reacting sites were searched.", "eV": {"r²SCAN+rVV10": -0.47, "HSE06-D3(BJ)": -0.56, "rev-vdW-DF2": -0.4, "RPBE": 0.02, "ωB97M-V": -0.46}, "agreement": "The slab's 4 methods with dispersion agree on the sign, and span 0.16 eV, or 34% of r²SCAN+rVV10's value.", "zero_point_term_to_add_eV": {"r²SCAN+rVV10": 0.03}}, {"quantity": "reaction energy", "definition": "The energy of the path's end less that of the reactants apart. It's negative where the step releases energy. The product is the minimum in which this path ends, and may not be the lowest.", "eV": {"r²SCAN+rVV10": -1.91, "HSE06-D3(BJ)": -2.06, "rev-vdW-DF2": -1.72, "RPBE": -1.41, "ωB97M-V": -1.94}, "agreement": "The slab's 4 methods with dispersion agree on the sign, and span 0.34 eV, or 18% of r²SCAN+rVV10's value. RPBE, without dispersion, has the same sign as r²SCAN+rVV10.", "zero_point_term_to_add_eV": {"r²SCAN+rVV10": 0.03}}], "rate_constants": {"about": "log₁₀ of rates in s⁻¹ over one saddle at one site, by harmonic transition-state theory. Each takes its method's energies, and r²SCAN+rVV10's quantum vibrations of the atoms that the zero-point terms cover, with those under 50 cm⁻¹ raised to that. The spread is that of the methods with dispersion. It isn't the whole error, since tunnelling, other paths, anharmonic motion and the other atoms' entropy are left out. None is given where a barrier is too low for the theory, or from a molecule that the method binds by under 3kT. They haven't been checked against measurements, and aren't rates of growth or etching.", "tables": [{"of": "From the gas over the saddle. It's for a free site and an ideal gas at 1 Torr, and holds while adsorbed molecules mostly desorb again. None is given where they would mostly fill the site.", "rates": [{"celsius": 25, "log10_per_second": {"r²SCAN+rVV10": -8.8, "HSE06-D3(BJ)": -10.0, "rev-vdW-DF2": -9.5, "RPBE": -18.1, "ωB97M-V": -14.0}, "spread_in_decades": 5.2}, {"celsius": 250, "log10_per_second": {"r²SCAN+rVV10": -4.1, "HSE06-D3(BJ)": -4.8, "rev-vdW-DF2": -4.5, "RPBE": -9.5, "ωB97M-V": -7.1}, "spread_in_decades": 3.0}, {"celsius": 600, "log10_per_second": {"r²SCAN+rVV10": -1.4, "HSE06-D3(BJ)": -1.8, "rev-vdW-DF2": -1.7, "RPBE": -4.6, "ωB97M-V": -3.2}, "spread_in_decades": 1.8}]}, {"of": "From the path's start over the saddle. The molecule can desorb instead, so this doesn't rank gases by how readily they react.", "rates": [{"celsius": 25, "log10_per_second": {"r²SCAN+rVV10": -5.6, "HSE06-D3(BJ)": -8.3, "rev-vdW-DF2": -5.1, "RPBE": null, "ωB97M-V": -10.6}, "spread_in_decades": 5.5}, {"celsius": 250, "log10_per_second": {"r²SCAN+rVV10": 2.0, "HSE06-D3(BJ)": 0.5, "rev-vdW-DF2": 2.3, "RPBE": null, "ωB97M-V": -0.8}, "spread_in_decades": 3.1}, {"celsius": 600, "log10_per_second": {"r²SCAN+rVV10": 6.1, "HSE06-D3(BJ)": 5.2, "rev-vdW-DF2": 6.3, "RPBE": null, "ωB97M-V": 4.4}, "spread_in_decades": 1.9}]}, {"of": "Backwards from the path's end over the saddle.", "rates": [{"celsius": 25, "log10_per_second": {"r²SCAN+rVV10": -29.4, "HSE06-D3(BJ)": -33.3, "rev-vdW-DF2": -27.0, "RPBE": -30.5, "ωB97M-V": -35.2}, "spread_in_decades": 8.2}, {"celsius": 250, "log10_per_second": {"r²SCAN+rVV10": -11.3, "HSE06-D3(BJ)": -13.5, "rev-vdW-DF2": -9.9, "RPBE": -11.9, "ωB97M-V": -14.6}, "spread_in_decades": 4.7}, {"celsius": 600, "log10_per_second": {"r²SCAN+rVV10": -1.7, "HSE06-D3(BJ)": -3.0, "rev-vdW-DF2": -0.8, "RPBE": -2.0, "ωB97M-V": -3.6}, "spread_in_decades": 2.8}]}]}, "notes": ["A separate search over sites and conformers found no product of this equation alone that lies more than 0.05 eV below this path's."], "states": {"about": "All of these are r²SCAN+rVV10's, unless a key names another method. An atom's number is its place in the cell, and a bonded neighbour is any atom within about 1.3 times the sum of the covalent radii, which at a saddle can be a mere contact. Energies count from the surface before the step, with any arriving gas far away. An imaginary wavenumber is from DFT's curvature along a direction that the optimiser's model gave, so its size is a lower limit. Stiff vibrations are the harmonic ones above 1300 cm⁻¹, of the atoms around the reacting bonds alone. A slab's gap and edges are those of the whole thin slab at its k-points, surface states and underside included, so they aren't the material's own. Those points omit Γ, so they can overstate even the slab's gap, and serve only to compare states. Where a molecule has no bound empty level, its LUMO is a state of its box. The dipole is the whole cell's, and is positive where its positive end is on top.", "in_order": [{"state": "the surface before the step", "is": "a minimum", "bonded_neighbours_Å": {"Sr81": "8 O at 2.56 to 2.76", "O89": "Ti57 1.92, Sr83 2.75, Sr86 2.76, Sr85 2.76, Sr81 2.76"}, "bader_charges_e": {"Sr81": 1.61, "O89": -1.39}, "gap_eV": {"r²SCAN+rVV10": 2.74, "HSE06-D3(BJ)": 3.88}, "band_edges_from_the_vacuum_eV": {"r²SCAN+rVV10": {"highest_filled": -4.13, "lowest_empty": -1.4}, "HSE06-D3(BJ)": {"highest_filled": -4.77, "lowest_empty": -0.89}}, "dipole_e_Å": 0.0}, {"state": "the arriving gas", "is": "a molecule of CH₃Cl", "lengths_Å": {"Cl101–C97": 1.78}, "stiff_vibrations_per_cm": [1375, 1478, 1479, 3071, 3168, 3169], "bonded_neighbours_Å": {"C97": "H100 1.09, H99 1.09, H98 1.09, Cl101 1.78", "Cl101": "C97 1.78"}, "bader_charges_e": {"C97": 0.17, "Cl101": -0.3}, "homo_lumo_gap_eV": {"r²SCAN+rVV10": 7.02, "HSE06-D3(BJ)": 7.53}}, {"state": "the path's start", "is": "a minimum", "energy_eV": -0.47, "lengths_Å": {"Cl101–C97": 1.8, "Sr81–Cl101": 3.14, "O89–C97": 3.35}, "stiff_vibrations_per_cm": [1384, 1452, 1518, 2976, 3069, 3152], "bonded_neighbours_Å": {"Sr81": "8 O at 2.57 to 2.81, Cl101 3.14", "O89": "Ti57 1.93, Sr83 2.73, Sr85 2.76, Sr86 2.77, Sr81 2.81", "C97": "H98 1.09, H99 1.09, H100 1.09, Cl101 1.80", "Cl101": "C97 1.80, Sr81 3.14"}, "bader_charges_e": {"Sr81": 1.61, "O89": -1.38, "C97": 0.07, "Cl101": -0.33, "sum over the atoms from the gas": -0.03}, "gap_eV": {"r²SCAN+rVV10": 2.74, "HSE06-D3(BJ)": 3.88}, "dipole_e_Å": -0.04}, {"state": "the saddle", "is": "a saddle", "energy_eV": 0.58, "lengths_Å": {"Cl101–C97": 2.2, "Sr81–Cl101": 3.24, "O89–C97": 2.1}, "imaginary_wavenumber_per_cm": 507, "stiff_vibrations_per_cm": [1457, 1465, 3131, 3316, 3338], "bonded_neighbours_Å": {"Sr81": "H100 2.50, H99 2.50, O66 2.51, O91 2.52, O77 2.61, O69 2.64, O93 2.78, O94 2.80, O74 2.87, C97 2.81, Cl101 3.24", "O89": "Ti57 2.03, Sr83 2.51, Sr86 2.77, Sr85 2.83", "C97": "H99 1.07, H100 1.07, H98 1.08, Cl101 2.20, Sr81 2.81", "Cl101": "C97 2.20, Sr81 3.24"}, "bader_charges_e": {"Sr81": 1.6, "O89": -1.28, "C97": 0.14, "Cl101": -0.57, "sum over the atoms from the gas": -0.25}, "gap_eV": {"r²SCAN+rVV10": 2.74, "HSE06-D3(BJ)": 3.88}, "dipole_e_Å": -0.71, "other_bonds_since_the_reactants": "Sr81–H99 and Sr81–H100 formed, and Sr81–O89 parted"}, {"state": "the path's end", "is": "a minimum", "energy_eV": -1.91, "lengths_Å": {"Cl101–C97": 4.07, "Sr81–Cl101": 2.95, "O89–C97": 1.4}, "stiff_vibrations_per_cm": [1487, 1507, 1520, 2810, 2826, 2941], "bonded_neighbours_Å": {"Sr81": "O66 2.58, O77 2.62, O91 2.62, O69 2.63, O94 2.77, O74 2.95, O93 3.00, H99 2.73, Cl101 2.95, C97 3.07", "O89": "C97 1.40, Ti57 2.49, Sr83 2.60, Sr86 2.72, Sr85 3.05", "C97": "H98 1.10, H100 1.11, H99 1.11, O89 1.40, Sr81 3.07", "Cl101": "Sr81 2.95, Sr87 2.96"}, "bader_charges_e": {"Sr81": 1.62, "O89": -1.3, "C97": 0.59, "Cl101": -0.85, "sum over the atoms from the gas": -0.4}, "gap_eV": {"r²SCAN+rVV10": 2.67, "HSE06-D3(BJ)": 3.81}, "dipole_e_Å": -0.84, "other_bonds_since_the_reactants": "Sr81–C97, Sr81–H99 and Sr87–Cl101 formed, and Ti57–O89 parted"}]}, "structures": {"about": "Positions in Å of the reacting groups and the atoms that hold them, with the vacuum along +z. The minima and saddles are r²SCAN+rVV10's. The slab is periodic in its plane, so two bonded atoms may be printed a cell apart.", "the path's start": "Ti57 11.00 0.00 11.92; Sr81 13.78 0.02 13.66; Sr83 8.25 0.00 13.64; Sr85 11.00 2.75 13.65; Sr86 10.98 -2.77 13.62; Sr87 16.51 2.76 13.64; O89 10.97 0.00 13.85; C97 12.36 -1.49 16.51; H98 12.05 -1.86 17.48; H99 11.54 -0.99 15.98; H100 12.83 -2.26 15.89; Cl101 13.61 -0.23 16.78", "the saddle": "Ti57 11.02 0.00 11.91; Sr81 14.03 0.02 13.72; Sr83 8.22 -0.01 13.66; Sr85 10.95 2.78 13.64; Sr86 10.94 -2.77 13.65; Sr87 16.53 2.78 13.66; O89 10.72 -0.02 13.92; C97 11.96 -0.01 15.62; H98 11.16 -0.03 16.35; H99 12.27 0.94 15.25; H100 12.30 -0.95 15.24; Cl101 13.70 0.00 16.95", "the path's end": "Ti57 11.02 0.01 11.78; Sr81 14.01 0.01 13.83; Sr83 8.20 -0.02 13.69; Sr85 11.01 2.84 13.66; Sr86 10.97 -2.78 13.66; Sr87 16.47 2.78 13.86; O89 10.74 -0.13 14.25; C97 11.41 0.07 15.46; H98 10.73 0.19 16.31; H99 12.06 0.97 15.48; H100 12.08 -0.77 15.74; Cl101 15.19 1.41 16.14"}, "run_times": ["search for the step's paths with the learned potential PET-MAD and D3(BJ) (101 atoms): 3,097 s on 16 vCPUs (AMD EPYC).", "starts for a second search with the learned potential PET-MAD and D3(BJ) (101 atoms): 342 s on 8 vCPUs (AMD EPYC).", "searches for saddles and their ends with a learned potential, and not DFT (101 atoms): 58 s on one shared H100.", "single points on a second search's paths with the learned potential PET-MAD and D3(BJ) (101 atoms): 98 s on 4 vCPUs (AMD EPYC).", "r²SCAN+rVV10 relaxation, with the learned potential PET-MAD choosing the steps, 9 runs (96 to 101 atoms): 78 to 522 s each on 16 vCPUs (AMD EPYC, AMD EPYC 9755, Intel Xeon, Intel Xeon 6975P-C).", "r²SCAN+rVV10 single point, with a search for lower electronic states, 12 runs (96 to 101 atoms): 175 to 632 s each on 16 vCPUs (AMD EPYC, AMD EPYC 9755, Intel Xeon, Intel Xeon 6975P-C).", "r²SCAN+rVV10 relaxation of a molecule in the DFT code, with the learned potential PET-MAD choosing the steps (5 atoms): 13 s on 8 vCPUs (AMD EPYC).", "r²SCAN+rVV10 single point of a molecule in the DFT code, with a search for lower electronic states (5 atoms): 18 s on 8 vCPUs (AMD EPYC).", "r²SCAN+rVV10 search for saddles and their ends in the DFT code, with the learned potential PET-MAD choosing the steps (101 atoms): 4,134 s on 16 vCPUs (AMD EPYC).", "rev-vdW-DF2 single point of a molecule in the DFT code, with a search for lower electronic states (5 atoms): 14 s on 8 vCPUs (AMD EPYC).", "RPBE single point of a molecule in the DFT code, with a search for lower electronic states (5 atoms): 7 s on 8 vCPUs (AMD EPYC).", "HSE06-D3(BJ) single point of a molecule in the DFT code, with a search for lower electronic states (5 atoms): 18 s on 8 vCPUs (AMD EPYC).", "ωB97M-V single point of a molecule in the DFT code, with a search for lower electronic states (5 atoms): 40 s on 8 vCPUs (AMD EPYC).", "rev-vdW-DF2 single point, with a search for lower electronic states (96 atoms): 92 s on 16 vCPUs (AMD EPYC).", "RPBE single point, with a search for lower electronic states (96 atoms): 101 s on 16 vCPUs (AMD EPYC).", "HSE06-D3(BJ) single point, with a search for lower electronic states (96 atoms): 1,663 s on 16 vCPUs (Intel Xeon).", "a run of the DFT code that needed more memory (96 atoms): 5,111 s on 16 vCPUs (Intel Xeon).", "ωB97M-V single point, with a search for lower electronic states (96 atoms): 85 s on one H100.", "rev-vdW-DF2 single points on 3 structures in the DFT code, with a search for lower electronic states (101 atoms): 442 s on 16 vCPUs (AMD EPYC).", "RPBE single points on 3 structures in the DFT code, with a search for lower electronic states (101 atoms): 329 s on 16 vCPUs (Intel Xeon).", "HSE06-D3(BJ) single points on 3 structures in the DFT code, with a search for lower electronic states (101 atoms): 89 s on one H100.", "ωB97M-V single points on 3 structures in the DFT code, with a search for lower electronic states (101 atoms): 285 s on one H100.", "r²SCAN+rVV10 force constants by finite differences in the DFT code, 4 runs (96 to 101 atoms): 994 to 3,246 s each on 16 vCPUs (Intel Xeon).", "r²SCAN+rVV10 force constants by finite differences in the DFT code (5 atoms): 79 s on 8 vCPUs (AMD EPYC)."]}